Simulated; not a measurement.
{"formula": "C7H5N5", "space_group": "P2_1/m", "property": "band gap", "method": {"name": "HSE06, without phonons or spin–orbit coupling, but for the values that name the coupling", "program": "dft", "known_error": "In our tests on crystals of molecules or rare-gas atoms, HSE06's gap was 2 to 4.6 eV narrower than our G₀W₀'s and 3.8 narrower than one measured band gap, though 0.3 above one edge of absorption."}, "notes": ["HSE06's band edges were sought on its k-mesh, at points where the ground state's bands lie at or near their edges, and where its own levels pointed to a narrower gap. So a place that symmetry doesn't fix is usually taken from those bands, and is only rough.", "Coordinates of k are in the reciprocal axes of the conventional cell."], "values": {"band_gap_eV": 4.33, "gap_type": "indirect", "valence_top_at": "zone-boundary point k = (0.5, 0, −0.5)", "conduction_bottom_at": "near k = (0, 0.27, 0)", "least_direct_gap_eV": 4.48, "least_direct_gap_at": "near k = (0.36, 0, −0.47)", "band_gap_with_spin_orbit_eV": 4.33}, "structure": {"cell": {"a": 6.898, "b": 6.096, "c": 8.152, "beta": 95.74}, "sites": [["C", "2e", 0.0002, 0.25, 0.1324], ["C", "2e", 0.4415, 0.25, 0.5701], ["C", "2e", 0.4332, 0.25, 0.8668], ["C", "2e", 0.544, 0.25, 0.7293], ["C", "2e", 0.7032, 0.25, 0.0447], ["C", "2e", 0.7459, 0.25, 0.7523], ["C", "2e", 0.8825, 0.25, 0.6241], ["H", "2e", 0.1328, 0.25, 0.2157], ["H", "2e", 0.2754, 0.25, 0.8462], ["H", "2e", 0.8056, 0.25, 0.5008], ["H", "4f", 0.0225, 0.6061, 0.3606], ["N", "2e", 0.0087, 0.25, 0.9703], ["N", "2e", 0.3468, 0.25, 0.4447], ["N", "2e", 0.509, 0.25, 0.0213], ["N", "2e", 0.8183, 0.25, 0.9127], ["N", "2e", 0.8204, 0.25, 0.1845]], "relaxed_in": "r²SCAN+rVV10", "starting_structure": "a measured one from the Crystallography Open Database"}, "ground_state": {"method": "r²SCAN+rVV10", "program": "dft", "energy_above_hull_meV_per_atom": 272, "band_gap_eV": 3.56, "magnetic_order": "none"}, "notes_on_the_results": {"notes": ["Spin–orbit coupling doesn't change the gap in r²SCAN on this structure, and so is taken not to change HSE06's.", "The remaining notes are on the crystal's structure and ground state.", "Its volume ends 8% smaller than in the measured structure from which it began. The calculation leaves out thermal and zero-point expansion."]}, "run_times": {"this_property": ["HSE06 single point with band energies (34 atoms, 18 k-points, bands at 8 k-points): 14 s on 16 vCPUs (AMD EPYC).", "r²SCAN single point (34 atoms, 36 k-points): 11 s on 4 vCPUs (Intel Xeon).", "r²SCAN single point (34 atoms, 120 k-points): 10 s on 16 vCPUs (AMD EPYC).", "r²SCAN single point with band energies, 2 runs (34 atoms, 36 k-points): 5 s (bands at 25 k-points) and 11 s (bands at 85 k-points) on 16 vCPUs (AMD EPYC).", "r²SCAN+SOC single point with band energies (34 atoms, 36 k-points, with a search for the band edges over many further k-points): 13 s on 16 vCPUs (AMD EPYC).", "Together these used 15 vCPU-minutes.", "Of these, the runs added for a study of the band edges with spin–orbit coupling (methods run: r²SCAN, r²SCAN+SOC) used 11 vCPU-minutes.", "A calculation may also rest on runs that weren't added for it."]}}